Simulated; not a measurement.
{"step": "MoCp(CO)3* → Mo(CO)3* + (Cp)*", "abbreviations": {"Cp": "cyclopentadienyl, C5H5"}, "face": "Mo(110)", "about": "Part of a network of reactions for the thermal atomic layer deposition of Mo on itself. The slab was cut from the crystal at rev-vdW-DF2's lattice (a = 3.149 Å), and is 6.7 Å thick, with its lowest 50% of atoms held. In rev-vdW-DF2's tests of this slab with Cl, CO and an adatom, a finer k-mesh than the energies' moved an energy of adsorption by up to 0.03 eV (1.5%), a wider cell (where the site was the same) by 0.02 eV (0.8%), and more held layers by 0.02 eV (0.9%), where the percentages are of those energies' mean size. ", "method": "Plane-wave PAW DFT in our DFT code. rev-vdW-DF2 made the structures and vibrations, from starts that learned potentials proposed, and r²SCAN+rVV10, optB88-vdW and RPBE are single points on those structures. optB88-vdW is close kin to rev-vdW-DF2, so their agreement shows little, and RPBE has no dispersion, so it binds large fragments too weakly. A star marks what is adsorbed. Each fragment is alone in its cell on a clean face, where a film that grows is crowded and rough. Energies are electronic, with no zero-point energy unless they say so. The slab is Mo100, with its lowest 50 atoms held, in a cell of 1.75 nm² by 25 Å, with a dipole correction. Its k-mesh is 2×2 shifted for structures and 3×3 for energies, which are extrapolated from a Gaussian smearing of 0.2 eV. Each energy had a search for lower electronic states. rev-vdW-DF2's also tested for a magnet, and the other methods have spin only where it found one. Wavenumbers are with the slab held still, so by the reduced mass the stretch of a bond to one of its atoms is too low, by up to about half where that atom is much the lighter. Reactants and products are each at their lowest found, and apart, from runs that aren't among those timed here. Atoms count as bonded within 1.22 times the sum of their covalent radii plus 0.1 Å, and hollows of different stacking aren't told apart.", "search": "The learned potential PET-MAD began 32 scans, and refined the lowest, which it also tried at 24 other places. Another learned potential climbed from 32 copies of the lowest tops. DFT tried 2 of the lowest paths, and a lower one may exist. Moves between sites and conformers are taken to be faster than the step. One calculator jumped between all these structures, which is the likely cause of any warning on its trajectory's energy.", "known_errors": ["Against 15 barriers of small molecules on Ru, Rh, Ir and NiAl, derived from measurements (three are those of functionals that match molecular beams, one of them RPBE), the mean absolute error was 0.41 eV (46% of the mean size) in rev-vdW-DF2, 0.50 (55%) in r²SCAN+rVV10, 0.35 (39%) in optB88-vdW and 0.16 (18%) in RPBE. On average rev-vdW-DF2 put the 7 from the gas 0.56 eV (77%) too low, the 5 splittings on the surface 0.29 eV (31%) too low and the 3 recombinations 0.28 eV (22%) too high. In rev-vdW-DF2, 29 differences between them of over 0.2 eV (0.87 on average) were 58% off, and 86% had the right sign. So rev-vdW-DF2 missed our pass mark (0.2 eV and 25%, with differences under 50% off and 85% right in sign). RPBE met it. Trends between faces are barely tested. No measured case had a halogen, a precursor or a large ligand, or was on Mo or a silicide.", "In all 26 whole reactions that were checked against tabulated enthalpies (of metal halides, carbonyls and RuO₄), all four methods put the way from the gaseous precursor to the film too far uphill, by a mean 1.6 to 1.9 eV a molecule (47% to 57% of the mean size). Their spread doesn't show this error, and how it's shared among the steps is unknown.", "A random 162 steps were searched again on PET-MAD alone, about three times as hard and from another seed. In rev-vdW-DF2 its top was over 0.1 eV lower (about 14% of a typical barrier) in 24, and that much higher in 11. Only 10 of the lower ones were converged saddles that lead to the products, and those were at most 0.5 eV lower.", "As a test of the program alone, VASP made r²SCAN+rVV10 single points on the same structures for 1099 steps of smaller fragments without spin. Its barriers differed from our DFT code's by a mean 0.004 eV (0.6% of their mean size), and by at most 0.03."], "outcome": "The top is a saddle that was converged on DFT's forces, with a negative curvature along its mode. DFT relaxations from its two sides gave the structures before and after it. Those could stop at 0.05 eV/Å, so either may be a shelf and no true minimum. It's the highest point of a path of several stages, not all of which DFT followed. The reactants are still whole on both sides of this saddle, so it only changes how they're bound. A further search went on from there towards the products, and its top lies 0.80 eV lower in rev-vdW-DF2, though that is no converged saddle.", "top_above_the_reactants_eV": {"rev-vdW-DF2": 2.6, "r²SCAN+rVV10": 2.72, "optB88-vdW": 2.57, "RPBE": 2.91, "range": "0.34 eV, 13% of their mean size (0.15 eV without RPBE)"}, "reaction_energy_eV": {"rev-vdW-DF2": 0.39, "r²SCAN+rVV10": 0.3, "optB88-vdW": 0.48, "RPBE": 0.68, "range": "0.38 eV, 82% of their mean size (0.18 eV without RPBE)", "signs": "agree"}, "rates": {"about": "By transition-state theory, at kT/h over the highest in free energy of the top and the two sides, with no tunnelling, diffusion or count of equivalent paths. Where two fragments meet, a constant is per site, and is to be multiplied by both coverages. The adsorbate's atoms vibrate harmonically on a rigid slab, with imaginary modes and those under 50 cm⁻¹ raised to that, which understates the entropy of what is loosely bound.", "°C": [200, 300, 400], "forward": {"rev-vdW-DF2_zero_point_change_to_the_top_eV": -0.12, "rev-vdW-DF2_prefactor_over_the_top_at_300_°C_per_s": "5.1e+12", "log10_rate_constant_per_s": {"rev-vdW-DF2": [-13.7, -9.1, -5.8], "r²SCAN+rVV10": [-15.0, -10.1, -6.6], "optB88-vdW": [-13.4, -8.8, -5.6], "RPBE": [-17.1, -11.8, -8.1], "range": [3.7, 3.0, 2.5], "range_without_RPBE": [1.6, 1.3, 1.0]}}, "backward": {"rev-vdW-DF2_zero_point_change_to_the_top_eV": 0.04, "rev-vdW-DF2_prefactor_over_the_top_at_300_°C_per_s": "3.8e+12", "log10_rate_constant_per_s": {"rev-vdW-DF2": [-11.3, -7.2, -4.3], "r²SCAN+rVV10": [-13.5, -9.0, -5.8], "optB88-vdW": [-10.1, -6.1, -3.4], "RPBE": [-11.6, -7.4, -4.4], "range": [3.4, 2.9, 2.4], "range_without_RPBE": [3.4, 2.9, 2.4]}}}, "in_rev-vdW-DF2": {"apart": {"MoCp(CO)3*": "Mo to 3 Mo; C to 3 Mo (×3); O to 1 Mo; O to 2 Mo (×2)", "Mo(CO)3*": "Mo to 4 Mo; C to 3 Mo (×3); O to 1 Mo; O to 2 Mo", "(Cp)*": "C to 2 Mo (×4); C to 1 Mo"}, "along_the_path": {"before": {"eV_against_the_top_on_the_structures_mesh": -2.61, "parting_Mo1–C4_Å": 2.34, "bonded": "Mo to 3 Mo; C to 3 Mo (×3); O to 1 Mo; O to 2 Mo (×2)"}, "top": {"eV_against_the_top_on_the_structures_mesh": 0.0, "parting_Mo1–C4_Å": 2.45, "bonded": "Mo to 3 Mo; C to 3 Mo (×3); O to 1 Mo; O to 2 Mo (×2)"}, "after": {"eV_against_the_top_on_the_structures_mesh": -0.13, "parting_Mo1–C4_Å": 2.56, "bonded": "Mo to 3 Mo; C to 3 Mo (×3); H to 1 Mo; C to 1 Mo; O to 1 Mo; C to 4 Mo; O to 2 Mo (×2)"}}, "at_the_top": {"bonds_to_the_slab_Å": {"Mo1–Mo(s)": [2.74, 2.84, 2.96], "C12–Mo(s)": [2.13, 2.3, 2.34], "O13–Mo(s)": [2.1], "C14–Mo(s)": [2.1, 2.18, 2.31], "O15–Mo(s)": [2.16, 2.26], "C16–Mo(s)": [2.22, 2.26, 2.31], "O17–Mo(s)": [2.12, 2.31]}, "own_bonds_Å": {"Mo1–C4": 2.45, "C2–C4": 1.45, "Mo1–C6": 2.54, "C4–C6": 1.43, "C6–C8": 1.42, "C2–C10": 1.43, "C8–C10": 1.41, "Mo1–C12": 1.98, "C12–O13": 1.3, "Mo1–C14": 2.01, "C14–O15": 1.37, "Mo1–C16": 2.08, "C16–O17": 1.37}, "bader_charge_e": -3.13, "bader_charges_e": {"Mo1": 1.17, "C2": -0.13, "C4": -0.17, "C6": -0.16, "C8": 0.01, "C10": -0.13, "C12": -0.12, "O13": -1.05, "C14": -0.29, "O15": -1.06, "C16": -0.3, "O17": -1.07}, "work_function_eV": {"clean": 4.84, "with_it": 4.45}, "d_band_centre_of_the_bonded_atoms_when_clean_eV": -0.2, "largest_move_of_a_slab_atom_Å": 0.21, "wavenumbers_cm-1": "65i 74 79 114 136 152 173 183 205 214 249 264 279 303 331 346 355 367 383 431 474 498 575 583 598 675 688 706 738 761 805 833 848 971 976 1007 1019 1034 1040 1081 1211 1216 1290 1323 1384 1398 2934 2974 3062 3087 3155", "structure_Å": "Mo1 0.00 0.00 2.36; C2 -2.80 -1.78 2.67; H3 -3.07 -2.81 2.40; C4 -1.62 -1.48 3.45; H5 -0.92 -2.26 3.78; C6 -1.85 -0.22 4.08; H7 -1.26 0.20 4.89; C8 -3.14 0.24 3.70; H9 -3.60 1.18 4.01; C10 -3.73 -0.71 2.85; H11 -4.78 -0.74 2.54; C12 -1.33 1.24 1.57; O13 -2.16 2.09 2.10; C14 0.16 -1.71 1.32; O15 0.56 -2.95 1.73; C16 1.73 0.80 1.54; O17 3.08 0.79 1.79; Mo(s) -1.54 -0.63 0.18; Mo(s) 1.27 -0.62 -0.10; Mo(s) 0.36 1.99 0.20; Mo(s) -2.53 2.08 0.02; Mo(s) -0.65 -3.21 -0.03; Mo(s) 2.11 -3.24 0.11; Mo(s) 3.03 2.02 0.06; Mo(s) 3.97 -0.56 0.13"}}, "notes": ["Whatever has over nine atoms other than H is in a wider cell than the rest. Each energy is taken against its own cell's clean slab."], "run_times": ["a search for a fragment's poses with the learned potential PET-MAD (117 atoms): 789 s on 16 vCPUs (AMD EPYC).", "a search for a step's saddles with the learned potential PET-MAD, 2 runs (117 atoms): 2,975 to 3,995 s each on 16 vCPUs (AMD EPYC, Intel Xeon).", "rev-vdW-DF2 search for a saddle and its ends in our DFT code, with the learned potential PET-MAD choosing the steps, 2 runs (117 atoms): 5,701 to 7,020 s each on 16 vCPUs (AMD EPYC).", "rev-vdW-DF2 relaxation of a slab in our DFT code (100 atoms): 112 s on 16 vCPUs (AMD EPYC).", "rev-vdW-DF2 single point on a slab in our DFT code, with a search for lower electronic states, 3 runs (100 to 117 atoms): 64 to 882 s each on 16 vCPUs (AMD EPYC, Intel Xeon).", "r²SCAN+rVV10 single point on a slab in our DFT code, with a search for lower electronic states, 2 runs (100 to 117 atoms): 253 to 397 s each on 16 vCPUs (AMD EPYC, Intel Xeon).", "optB88-vdW single point on a slab in our DFT code, with a search for lower electronic states, 2 runs (100 to 117 atoms): 78 to 153 s each on 16 vCPUs (AMD EPYC).", "RPBE single point on a slab in our DFT code, with a search for lower electronic states, 2 runs (100 to 117 atoms): 63 to 82 s each on 16 vCPUs (AMD EPYC).", "searches for saddles and their ends with a learned potential, and not DFT (117 atoms): 52 s on one shared H100.", "rev-vdW-DF2 force constants of an adsorbate by finite differences in our DFT code, 3 runs (117 atoms): 1,367 to 2,790 s each on 16 vCPUs (AMD EPYC, Intel Xeon)."]}